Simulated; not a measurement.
{"formula": "Sr2AgGe", "space_group": "Fm-3m", "property": "Bader charges", "method": {"name": "r²SCAN, with Bader's analysis of the density", "program": "our DFT code", "known_error": "In our tests on over 100 crystals, our DFT code's and VASP's mean charges of an element differed by 0.01 e in the median, and by about 0.3 e at most, in perchlorates, where our DFT code's match a calculation with all the electrons."}, "notes": ["A Bader charge is not an oxidation state: in a salt it's usually smaller, and in an alloy it also counts how the atoms share the space.", "Our own script averages the atoms' charges, and gives any maximum of the density on a bond between two like atoms of a non-metal or metalloid to those atoms.", "Electrons between the atoms, as in an electride, count as an atom's unless the density has a maximum there."], "values": {"mean_charges_e": {"Sr": 1.32, "Ag": -0.92, "Ge": -1.73}, "mean_basin_volumes_Å3": {"Sr": 20.4, "Ag": 33.2, "Ge": 40.1}}, "structure": {"cell": {"a": 7.699}, "sites": [["Sr", "8c", 0.25, 0.25, 0.25], ["Ag", "4a", 0, 0, 0], ["Ge", "4b", 0.5, 0.5, 0.5]], "relaxed_in": "r²SCAN", "starting_structure": "a calculated one from the Alexandria database"}, "ground_state": {"method": "r²SCAN", "program": "our DFT code", "energy_above_hull_meV_per_atom": 84, "magnetic_order": "none"}, "run_times": {"this_property": ["Our DFT code, r²SCAN single point with Bader charges (4 atoms, 12×12×12 k-mesh): 16 s on 4 vCPUs (Intel Xeon)."]}}